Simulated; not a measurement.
{"formula": "LaB6", "space_group": "Pm-3m", "property": "relaxed structure and ground state", "method": {"name": "PBE", "program": "VASP 6.6.1", "in_general": "The crystal is relaxed with density functional theory in VASP, a plane-wave PAW code, using PBE, a GGA functional, with spin. DFT starts from a learned potential's guess (PET-MAD or PET-OMat) where that lies near the starting structure, and from the starting structure too where the guess goes far. A few collinear magnetic orders are tried wherever a moment survives, and the relaxation keeps the starting symmetry unless such an order lowers it. All this is at 0 K, for perfectly ordered crystals, without zero-point energy, spin–orbit coupling, a Hubbard U or long-range dispersion forces. VASP gives the energies, forces and stresses, and our own optimiser moves the atoms and the cell, with the stress corrected for the finite cutoff."}, "values": {"volume_Å3_per_atom": 10.23, "density_g_per_cm3": 4.72, "formation_energy_eV_per_atom": -0.56, "band_gap_eV": 0.0, "magnetic_order": "none"}, "structure": {"cell": {"a": 4.153}, "sites": [["La", "1a", 0, 0, 0], ["B", "6f", 0.1998, 0.5, 0.5]], "relaxed_in": "PBE", "starting_structure": "a measured one from the Crystallography Open Database", "before_relaxation": {"space_group": "Pm-3m", "cell": {"a": 4.157}, "sites": [["La", "1a", 0, 0, 0], ["B", "6f", 0.1985, 0.5, 0.5]]}}, "measured": ["Measured at an unlisted temperature: a = 4.157 Å (source paper unknown; COD 2104747). The relaxed volume is 0.3% smaller. In the measured cell, the relaxed fractional coordinates put every atom within 0.01 Å of its measured place."], "notes_on_the_results": {"notes": ["Relaxed LaB₆: space group Pm-3m, 7 atoms in the primitive cell, 10.23 Å³ per atom, 4.72 g/cm³", "Neighbours: La has 24 B at 3.05 Å. B has 5 B (1 at 1.66 and 4 at 1.76 Å) and 4 La at 3.05 Å.", "Formation energy: −0.560 eV per atom, from double hcp La (space group P6_3/mmc) and α-rhombohedral B (space group R-3m).", "Magnetism: no moments survive from a start with parallel spins.", "Band gap (PBE): none, so it is a metal. The density of states at the Fermi level, averaged over about 0.1 eV, is 0.13 per eV per atom."]}, "run_times": {"this_calculation": ["VASP, PBE single point, 2 runs (7 atoms): 12 s (686 k-points) and 13 s (54 k-points, spin-polarised, light settings) on 16 vCPUs (Intel Xeon).", "The learned potential PET-OMat, finite-difference Hessian to precondition DFT's relaxation (7 atoms): 13 s on 4 vCPUs (AMD EPYC).", "VASP, PBE relaxation (7 atoms, 256 k-points, 2 steps): 24 s on 16 vCPUs (AMD EPYC).", "VASP, PBE single point with band energies (7 atoms, 686 k-points, bands at 78 k-points): 18 s on 16 vCPUs (Intel Xeon).", "Together these used 19 vCPU-minutes."]}}